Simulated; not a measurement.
{"formula": "Sc5ZrIn4", "space_group": "P4/mmm", "property": "magnetic ground state among collinear orders", "method": {"name": "r²SCAN", "program": "dft", "known_error": "On metals with no moment on V to Ni or in an f shell in our tests, it told rightly whether a magnet has a net moment or is an antiferromagnet in 4 of 7, gave moments to 7 of 18 that have no magnetic order, and made weak magnets' moments several times too large. Its competing phases and elements may have used any of our builds. Put on one zero, their energies agreed within 0.13 meV per atom in nine of ten, but about one magnetic run in fifty ended in another state."}, "notes": ["The moments are spins alone, and a site's is that within a sphere whose radius is about 0.4 of its atom's shortest bond.", "A label such as Sc1 counts that element's sites, in the structure's order.", "The polarisation is averaged over about 0.1 eV.", "r²SCAN can give a metal moments that are too large, or that the real one lacks, and can choose the wrong order."], "caution": "Some of these results are doubtful; see the notes after them.", "values": {"magnetic_order": "ferrimagnetic", "kind_of_order_is_decided_in_this_method": false, "net_moment_μB_per_formula_unit": 0.37, "magnetisation_T": 0.019, "site_moments_μB": {"Sc1": -0.39, "Sc2": 0.37}, "spin_polarisation_at_fermi_level_percent": 1, "list_of_orders": [{"order": "spins opposed in none of the Sc1–Sc1 pairs at 3.20 Å, all of the Sc1–Sc2 pairs at 4.40 Å and all of the Sc2–Sc2 pairs at 13.36 Å", "energy_meV_per_magnetic_atom": -4.0}, {"order": "the ground state's order (spins opposed in none of the Sc1–Sc1 pairs at 3.20 Å, all of the Sc1–Sc2 pairs at 4.40 Å and none of the Sc2–Sc2 pairs at 13.36 Å)", "energy_meV_per_magnetic_atom": -3.9}, {"order": "spins opposed in none of the Sc1–Sc1 pairs at 3.20 Å, half of the Sc1–Sc2 pairs at 4.40 Å and all of the Sc2–Sc2 pairs at 13.36 Å", "energy_meV_per_magnetic_atom": -1.3}, {"order": "parallel spins", "energy_meV_per_magnetic_atom": 0}]}, "structure": {"cell": {"a": 3.195, "c": 22.164}, "sites": [["Sc", "1a", 0, 0, 0], ["Sc", "2g", 0, 0, 0.1986], ["Sc", "2g", 0, 0, 0.3965], ["Zr", "1d", 0.5, 0.5, 0.5], ["In", "2h", 0.5, 0.5, 0.0988], ["In", "2h", 0.5, 0.5, 0.2955]], "relaxed_in": "r²SCAN", "starting_structure": "a calculated one from the Alexandria database"}, "ground_state": {"method": "r²SCAN", "program": "dft", "energy_above_hull_meV_per_atom": 49}, "notes_on_the_results": {"notes": ["By their coarse meshes of k-points, the list's energies can be several meV off.", "The magnetic order is undecided, since the lowest states are too close to rank with confidence. One of them has opposed spins and no net moment, and the values are for another. Spins are parallel out to 3.20 Å, and opposed in all of the Sc1–Sc2 pairs at 4.40 Å and in none of the Sc1–Sc1 pairs at 4.52 Å.", "No state is clearly lower than this one, of those found from 15 collinear starts. The list's distances and energies, per magnetic atom, are from rougher runs with fewer k-points, on the structure relaxed from parallel spins. With the full k-points, and relaxed only where that promised a gain, this state lies 4.2 meV per magnetic atom below parallel spins. Relaxing this order promised next to no gain, so its structure is the one to which the parallel start relaxed. The list leaves out further states, from −0.2 up. The atoms that count as magnetic here are 3/5 of the Sc."]}}